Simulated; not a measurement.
{"material": "bilayer AlS", "family": "van der Waals bilayers", "design": {"layer": "AlS"}, "joint": "bilayer AlS", "method": "Two layers in vacuum, at 0 K, with their atoms and lattice relaxed in r²SCAN+rVV10 (PAW, 500 eV, and 700 eV for the lattice). They are also pressed up to 1.2 Å closer and relaxed again, and the lower minimum is kept. Stiffnesses are those between the layers' centres of mass, with each plane of atoms free to move as a whole, and that for shear is the mean of two directions. The parted layers keep the joint's lattice. Where a crystal has two unlike gaps that alternate, only one is calculated. Band gaps are found on a k-mesh, where any spin–orbit shift is r²SCAN's, and any shift to HSE06 is interpolated from a mesh that may be coarser. Energies and forces have no spin–orbit coupling or dipole correction. No other stacking, magnetic order or charge-density wave is sought.", "check_against_measurements": {"summary": "Against the shear modes of few-layer graphene, hBN and 18 stacks of chalcogenides, measured by Raman scattering or pump and probe, the mean shear stiffness was 38% off in a change between two of them, and it met the check's bar only without Bi₂Te₃ (Zhao et al., 2014), which had been set aside beforehand. It was too low in every case, and by 26 to 62% in the tellurides, among them MnBi₂Te₄ (Bartram et al., 2022), the only magnet or ternary, and one crystal's softer direction was threefold off (Froehlicher et al., 2017). Against breathing modes the normal stiffness was too low in 17 of 20 crystals, and most of its error is from Bi₂Te₃ and MnBi₂Te₄, whose measurements others contradict. The gap was 0.15 Å wider on average than 26 bulk crystals' (Crystallography Open Database), or 0.08 Å without the four whose outermost atoms are pnictogens. The work of separation missed its bar, and at 0.19 J/m² off in a change did no better than predicting none.", "properties": {"shear stiffness": {"bar": "met", "least_change_taken_as_resolved": "40%"}, "normal stiffness": {"bar": "missed, with an error in a change of 76% on all 20 crystals, against a bar of 28%, and 104% for predicting no change", "least_change_taken_as_resolved": "80%"}, "gap between the layers": {"bar": "missed, with an error in a change of 0.33 Å, against a bar of 0.15, and 0.64 for predicting no change", "least_change_taken_as_resolved": "0.35 Å"}}, "failed": {"work of separation": "an error in a change of 0.19 J/m², against a bar of 0.10 and 0.19 for predicting no change"}}, "start": "The layers began as they lie in a library's structure of the crystal, which a learned potential had relaxed. The library doesn't list that structure as measured. Their gap began at 3.99 Å. Once relaxed, they were pressed 1.2 Å closer and relaxed again, which led to the same energy, within 0.002 J/m².", "spins": "The calculation has no spin polarisation.", "k_mesh": [17, 17], "values": {"normal_stiffness_GPa_per_nm": 45.3, "breathing_mode_per_cm": 37.8, "breathing_mode_share_of_rigid_motion": 1.0, "shear_stiffness_GPa_per_nm": 11.2, "shear_modes_per_cm": [18.8, 18.9], "gap_between_outermost_nuclei_angstrom": 3.277, "nearest_atoms": "S–S", "nearest_distance_angstrom": 3.87, "work_of_separation_J_per_m2": 0.228, "rigid_pull_angstrom_and_J_per_m2": [[-0.357, 0.0455], [-0.177, 0.0091], [0.003, 0.0], [0.183, 0.0066], [0.363, 0.0213], [0.543, 0.0397], [0.723, 0.0589], [0.903, 0.0775], [1.083, 0.0945]], "one_layer_as_it_lies_in_the_joint": {"method": "HSE06 without spin–orbit coupling", "band_gap_eV": 2.83}, "bilayer": {"method": "HSE06 without spin–orbit coupling", "band_gap_eV": 2.52}}, "structure_before_relaxing": {"lattice_angstrom": [[3.59, 0.0, 0.0], [-1.795, 3.1091, 0.0], [0.0, 0.0, 29.16]], "symbols": ["Al", "S", "Al", "S", "Al", "S", "Al", "S"], "positions_angstrom": [[0.0, 2.073, 11.519], [1.795, 1.036, 12.583], [0.0, 2.073, 8.927], [1.795, 1.036, 7.863], [1.795, 1.036, 20.233], [0.0, 2.073, 21.297], [1.795, 1.036, 17.641], [0.0, 2.073, 16.577]], "layer": [0, 0, 0, 0, 1, 1, 1, 1]}, "structure": {"lattice_angstrom": [[3.5613, 0.0, 0.0], [-1.7806, 3.0842, 0.0], [0.0, 0.0, 27.0]], "symbols": ["Al", "S", "Al", "S", "Al", "S", "Al", "S"], "positions_angstrom": [[0.0, 2.056, 10.811], [1.781, 1.028, 11.86], [0.0, 2.056, 8.22], [1.781, 1.028, 7.17], [1.781, 1.028, 18.777], [0.0, 2.056, 19.827], [1.781, 1.028, 16.186], [0.0, 2.056, 15.137]], "layer": [0, 0, 0, 0, 1, 1, 1, 1]}, "run_times": ["r²SCAN+rVV10 relaxation of the lattice in the DFT code, 2 runs (8 atoms): 49 to 69 s each on 16 vCPUs (AMD EPYC, Intel Xeon).", "r²SCAN+rVV10 relaxation (8 atoms): 5 s on 16 vCPUs (AMD EPYC).", "r²SCAN+rVV10 relaxation, 2 runs (4 atoms): 17 to 19 s each on 4 vCPUs (Intel Xeon).", "r²SCAN+rVV10 single points, 6 runs (8 atoms): 33 to 456 s each on 16 vCPUs (AMD EPYC, Intel Xeon).", "r²SCAN+rVV10 band edges, 4 runs (4 to 8 atoms): 4 to 14 s each on 16 vCPUs (AMD EPYC).", "HSE06 band edges, 2 runs (4 to 8 atoms): 12 to 17 s each on 16 vCPUs (AMD EPYC, Intel Xeon)."]}